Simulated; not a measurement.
{"formula": "Ni3Al", "space_group": "Pm-3m", "property": "the elastic constants, and the bulk, shear and Young's moduli", "method": {"name": "small strains, starting from the crystal as relaxed in r²SCAN", "program": "VASP 6.6.1", "run_in": "r²SCAN", "as_run": ["VASP strained the relaxed crystal, in r²SCAN."], "in_general": "The cell is strained slightly along each independent direction, its atoms are relaxed, and the elastic constants are read from the stresses, in the ground state's own method and magnetic order. The moduli are Hill's means for a dense polycrystal at 0 K. They say how a perfect crystal gives at first, and nothing of when it yields or breaks. Our DFT code, VASP or ABINIT gives the forces and stresses, and our own scripts fit the constants to them. Outside our DFT code they also relax the atoms, and they correct VASP's stress for its cutoff."}, "notes": ["VASP strained the relaxed crystal, in r²SCAN."], "structure": {"cell": {"a": 3.524}, "sites": [["Ni", "3c", 0, 0.5, 0.5], ["Al", "1a", 0, 0, 0]], "relaxed_in": "r²SCAN", "starting_structure": "a calculated one from the Materials Project"}, "values": {"bulk_modulus_in_GPa": 202, "shear_modulus_in_GPa": 101, "Young's_modulus_in_GPa": 260}, "notes_on_the_results": {"notes": ["Elastic constants in GPa (atoms relaxed under strains of about 2%): C₁₁ = 273, C₁₂ = 167, C₄₄ = 155.", "A polycrystal, by Hill's mean: bulk modulus 202 GPa, shear modulus 101 GPa, Young's modulus 260 GPa, Poisson's ratio 0.29."]}, "run_times": {"this_calculation": ["The learned potential PET-OMat, finite-difference Hessian to precondition DFT's relaxation, 3 runs (4 atoms): 1 s each on 4 vCPUs (AMD EPYC), summing to 3 s.", "VASP, r²SCAN relaxation in a fixed cell for the elastic constants, 2 runs (4 atoms, 21×21×21 k-mesh, spin-polarised, 1 step): 18 to 20 min each on 32 vCPUs (AMD EPYC).", "VASP, r²SCAN relaxation in a fixed cell for the elastic constants (4 atoms, 21×21×21 k-mesh, spin-polarised, 1 step): 4.5 min on 16 vCPUs (AMD EPYC).", "Together these used 21 vCPU-hours."]}}